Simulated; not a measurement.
{"formula": "RhPd2Bi4", "space_group": "C2/m", "property": "plasma frequency and Fermi velocity", "method": {"name": "r²SCAN", "program": "The DFT code and BoltzTraP2 26.3.1", "known_error": "In our tests on 28 metals, its plasma frequencies missed the measured ones by 13% in the median and were mostly too high, most of all in the magnets Fe and FeSn, at 1.7 and 2.6 times the measured."}, "notes": ["BoltzTraP2 interpolated the bands from 952 irreducible k-points. The sums over the Fermi surface are at 300 K, without spin–orbit coupling. The plasma frequency is Drude's, unscreened. All electrons are taken to have one mean free path λ, which isn't calculated. Correlations that make electrons heavier are left out."], "structure": {"cell": {"a": 13.301, "b": 4.155, "c": 7.041, "beta": 120.41}, "sites": [["Rh", "2a", 0, 0, 0], ["Pd", "4i", 0.2556, 0, 0.2726], ["Bi", "4i", 0.113, 0, 0.4559], ["Bi", "4i", 0.3748, 0, 0.0365]], "relaxed_in": "r²SCAN", "starting_structure": "a calculated one from the Alexandria database"}, "values": {"plasma_frequency_eV": 4.84, "rms_fermi_velocity_1e5_m_per_s": 6.92, "resistivity_times_mean_free_path_1e-16_ohm_m2": 15.6, "lowest_plasma_frequency_eV": 3.98, "highest_plasma_frequency_eV": 5.9, "resistivity_times_mean_free_path_along_best_axis_1e-16_ohm_m2": 11.3, "resistivity_times_mean_free_path_along_worst_axis_1e-16_ohm_m2": 22.4}, "ground_state": {"method": "r²SCAN", "program": "dft", "energy_above_hull_meV_per_atom": 35, "magnetic_order": "none"}, "notes_on_the_results": {"notes": ["The plasma frequency is 5.90 eV along b, 4.44 at 7° from c and 3.98 at 7° from the normal to the bc plane, with a root mean square of 4.84. On their own k-mesh, these sums have 0.45 states per eV and atom at the Fermi level.", "The resistivity times λ is 11.3 × 10⁻¹⁶ Ω m² along b, 17.0 at 6° from c and 22.4 at 6° from the normal to the bc plane, with a harmonic mean of 15.6."]}, "run_times": {"this_property": ["r²SCAN single point with band energies, 5 runs (7 atoms, 288 k-points): from 12 s (bands at 137 k-points) to 24 s (bands at 952 k-points) on 16 vCPUs (AMD EPYC), summing to 93 s.", "BoltzTraP2, band interpolation and Boltzmann transport, 3 runs (7 atoms, 6 bands): from 10 s (952 irreducible k-points) to 12 s (137 irreducible k-points) on 4 vCPUs (AMD EPYC), summing to 33 s.", "Together these used 27 vCPU-minutes."]}}